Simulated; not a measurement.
{"formula": "BaNiF4", "space_group": "Cmc2_1", "property": "the electronic and static permittivities, Born charges and optical vibrations at Γ", "method": {"name": "the dielectric response, starting from the crystal as relaxed in r²SCAN+rVV10", "program": "our DFT code", "run_in": "r²SCAN+rVV10, with HSE06's ε∞", "as_run": ["Our DFT code calculated the vibrations at Γ and the Born charges in r²SCAN+rVV10, from the forces and the Berry phases with atoms moved, for the relaxed crystal, in its magnetic order and averaged over that order's domains. Perturbation theory here doesn't take that functional with spin, so the electronic permittivity is HSE06's, on the same structure. In our tests HSE06's electronic permittivity was 5% below the measured one in MnO, and 7 to 25% below PBEsol+U's in four oxides."], "by_quantity": ["birefringence: HSE06, on the structure from r²SCAN+rVV10, of the electrons alone, at long wavelengths; in size", "electronic permittivity: HSE06, on the structure from r²SCAN+rVV10", "refractive index: HSE06, on the structure from r²SCAN+rVV10, of the electrons alone, at long wavelengths"], "in_general": "Perturbation theory gives the electronic permittivity and, except in most magnets, the Born charges. Where it can't take the ground state's functional, another stands in. Harmonic vibrations give the ions' part. Against measurements, r²SCAN's electronic permittivity was typically 5% off (HSE06's 2%), at worst 31% high or 66% low, and the top frequency 3%. Across 120 crystals, r²SCAN's static permittivity was typically 4% off below 20, and 21% above. Our DFT code gives the electrons' response and force constants. A repeat uses VASP. Our own scripts take slopes where runs give only forces or Berry phases, impose symmetry and sum rules, find the modes, and apply Gonze and Lee's formulas."}, "notes": ["Our DFT code calculated the vibrations at Γ and the Born charges in r²SCAN+rVV10, from the forces and the Berry phases with atoms moved, for the relaxed crystal, in its magnetic order and averaged over that order's domains. Perturbation theory here doesn't take that functional with spin, so the electronic permittivity is HSE06's, on the same structure. In our tests HSE06's electronic permittivity was 5% below the measured one in MnO, and 7 to 25% below PBEsol+U's in four oxides."], "values": {"electronic_permittivity": "2.43 (in HSE06, on the structure from r²SCAN+rVV10)", "static_permittivity": 9.3, "refractive_index": "1.557 (in HSE06, on the structure from r²SCAN+rVV10)", "birefringence": "0.039 (in HSE06, on the structure from r²SCAN+rVV10)", "lowest_optical_vibration_at_Γ_in_cm⁻¹": "59 (in r²SCAN+rVV10)", "highest_vibration_at_Γ_without_the_longitudinal_shift_in_cm⁻¹": "526 (in r²SCAN+rVV10)", "highest_vibration_at_Γ_with_the_longitudinal_shift_in_cm⁻¹": 547}, "structure": {"cell": {"a": 4.155, "b": 14.219, "c": 5.739}, "sites": [["Ba", "4a", 0, 0.1423, 0], ["Ni", "4a", 0, 0.4092, 0.031], ["F", "4a", 0, 0.0822, 0.5307], ["F", "4a", 0, 0.301, 0.2407], ["F", "4a", 0, 0.3267, 0.7622], ["F", "4a", 0, 0.4783, 0.3339]], "relaxed_in": "r²SCAN+rVV10", "starting_structure": "a measured one from the Crystallography Open Database"}, "notes_on_the_results": {"notes": ["Electronic permittivity ε∞, with the ions held: 2.48 along a, 2.36 along b and 2.44 along c, with a mean of 2.43. Well below the gap and above the vibrations, the mean gives a refractive index of 1.557, and the birefringence is 0.039.", "Born charges in e, as means over directions: Ba +2.70 (principal values +2.40, +2.82 and +2.87), Ni +2.08, F1 −1.19 (principal values −1.78, −1.02 and −0.77), F2 −1.23 (principal values −1.40, −1.20 and −1.09), F3 −1.22 (principal values −1.44, −1.21 and −1.02), F4 −1.13 (principal values −1.62, −0.89 and −0.89). For a shift and a field along c they are +2.72, +2.17, −1.01, −1.20, −1.39 and −1.29.", "Static permittivity, with the ions free and the cell held: 7.72 along a, 12.2 along b and 8.14 along c, with a mean of 9.34. Of the 6.91 that the ions add to the mean, 2.12 comes from the vibration at 59 cm⁻¹ (kinetic energy 62% Ba, 27% F and 11% Ni), 1.12 from that at 234 cm⁻¹ (72% F and 23% Ni) and 0.58 from that at 73 cm⁻¹ (52% Ba, 36% F and 12% Ni). The polar vibrations' mean frequency, weighted by what each adds and taken over inverse squares, is 89 cm⁻¹.", "Optical vibrations at Γ, without the longitudinal shift, run from 59 to 526 cm⁻¹, and number 33. The lowest one's kinetic energy is 62% Ba, 27% F and 11% Ni, and the highest one's 94% F. With the field that a long polar wave brings, the highest frequency in any direction is 547 cm⁻¹, and that vibration's kinetic energy is 82% F and 17% Ni.", "For comparison, the crystal was relaxed again and calculated wholly in PBEsol, with a U of 6.2 eV on Ni, without dispersion forces. Its volume there is 2.6% larger. That gives a mean electronic permittivity of 2.60 and a static one of 11.4, with the lowest vibration at 47 cm⁻¹."]}, "run_times": {"this_calculation": ["Our DFT code, r²SCAN+rVV10 finite-difference Γ-point phonons with their ground state (24 atoms, 24 k-points, spin-polarised): 98 min on 16 vCPUs (AMD EPYC).", "Our DFT code, r²SCAN+rVV10 single point with Berry-phase polarisation, 37 runs (24 atoms, 36 k-points, spin-polarised): 56 s to 3.5 min each on 16 vCPUs, summing to 75 min.", "Our DFT code, HSE06 single point (24 atoms, 8 k-points, spin-polarised): 30 s on 16 vCPUs (AMD EPYC).", "Our DFT code, HSE06 DFPT permittivity and Born charges with their ground state (24 atoms, 8 k-points, spin-polarised): 19 min on 16 vCPUs (Intel Xeon).", "Our DFT code, PBEsol+U single point (24 atoms, 24 k-points, spin-polarised): 22 s on 4 vCPUs (AMD EPYC).", "Our DFT code, PBEsol+U single point (24 atoms, 120 k-points, spin-polarised): 27 s on 16 vCPUs (Intel Xeon).", "Our DFT code, PBEsol+U relaxation (24 atoms, 24 k-points, spin-polarised, 6 steps): 60 s on 16 vCPUs (Intel Xeon).", "Our DFT code, PBEsol+U single point with band energies, 2 runs (24 atoms, 120 k-points, spin-polarised): 21 s (bands at 21 k-points) and 75 s (bands at 84 k-points) on 16 vCPUs (AMD EPYC).", "Our DFT code, PBEsol+U DFPT Γ-point phonons, permittivity and Born charges with their ground state (24 atoms, 24 k-points, spin-polarised): 77 min on 16 vCPUs (Intel Xeon).", "Together these used 73 vCPU-hours."]}}